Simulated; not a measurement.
{"formula": "Ba3Ti20O40", "space_group": "C2/m", "property": "magnetic ground state among collinear orders", "method": {"name": "r²SCAN+U (U = 1.4 eV on Ti)", "program": "dft", "known_error": "On oxides and halides with a U in our tests, it told rightly whether a magnet has a net moment or is an antiferromagnet in 158 of 184, missed measured ordered moments by 0.3 μB on average, and gave an order to 10 of 11 that really have none. Its competing phases and elements may have used one too. Put on one zero, their energies agreed within 0.13 meV per atom in nine of ten, but about one magnetic run in fifty ended in another state."}, "notes": ["The moments are spins alone, and a site's is that within a sphere whose radius is about 0.4 of its atom's shortest bond.", "A label such as Ti2 counts that element's sites, in the structure's order.", "A U can give moments to a compound with one d electron that really has none, as it does the metal SrVO₃, and VO₂, whose ions really pair."], "caution": "Some of these results are doubtful; see the notes after them.", "structure": {"cell": {"a": 14.188, "b": 14.857, "c": 9.963, "beta": 133.18}, "sites": [["Ba", "2a", 0, 0, 0], ["Ba", "4g", 0, 0.3632, 0], ["Ti", "4i", 0.1529, 0, 0.4926], ["Ti", "4i", 0.3449, 0, 0.1854], ["Ti", "8j", 0.139, 0.2027, 0.4613], ["Ti", "8j", 0.1444, 0.4036, 0.4761], ["Ti", "8j", 0.1618, 0.0963, 0.816], ["Ti", "8j", 0.1732, 0.3014, 0.8198], ["O", "4i", 0.0332, 0, 0.7202], ["O", "4i", 0.3004, 0, 0.9467], ["O", "4i", 0.347, 0, 0.3825], ["O", "4i", 0.3434, 0, 0.6556], ["O", "8j", 0.0383, 0.3921, 0.7251], ["O", "8j", 0.0412, 0.2012, 0.7169], ["O", "8j", 0.1533, 0.2981, 0.6112], ["O", "8j", 0.1539, 0.1007, 0.6132], ["O", "8j", 0.1607, 0.2975, 0.3559], ["O", "8j", 0.1625, 0.098, 0.363], ["O", "8j", 0.2078, 0.2995, 0.057], ["O", "8j", 0.204, 0.101, 0.0527]], "relaxed_in": "r²SCAN+U (U = 1.4 eV on Ti)", "starting_structure": "a calculated one from the Materials Project"}, "values": {"magnetic_order": "ferrimagnetic", "kind_of_order_is_decided_in_this_method": false, "net_moment_μB_per_formula_unit": 2.0, "magnetisation_T": 0.03, "site_moments_μB": {"Ti2": 0.55, "Ti4": 0.33, "Ti5": -0.32, "Ti6": 0.05}, "list_of_orders": [{"order": "the ground state's order (spins opposed in all of the Ti2–Ti5 pairs at 3.04 Å, all of the Ti4–Ti5 pairs at 5.19 Å and none of the Ti5–Ti5 pairs at 5.29 Å)", "energy_meV_per_magnetic_atom": -1.5}, {"order": "spins opposed in all of the Ti2–Ti5 pairs at 3.04 Å, none of the Ti4–Ti5 pairs at 5.19 Å and none of the Ti5–Ti5 pairs at 5.29 Å", "energy_meV_per_magnetic_atom": -1.5}, {"order": "spins opposed in all of the Ti2–Ti5 pairs at 3.04 Å, none of the Ti4–Ti5 pairs at 5.19 Å and all of the Ti5–Ti5 pairs at 5.29 Å", "energy_meV_per_magnetic_atom": -1.3}, {"order": "parallel spins", "energy_meV_per_magnetic_atom": 0}]}, "ground_state": {"method": "r²SCAN+U", "program": "dft", "energy_above_hull_meV_per_atom": 0}, "notes_on_the_results": {"notes": ["By their coarse meshes of k-points, the list's energies can be several meV off.", "The magnetic order is undecided, since the lowest states are too close to rank with confidence. One of them has opposed spins and no net moment, and the values are for another. Spins are parallel out to 2.86 Å, and opposed in all of the Ti2–Ti5 pairs at 3.04 Å and in none of the Ti2–Ti4 pairs at 3.41 Å.", "No state is clearly lower than this one, of those found from 74 collinear starts. The list's distances and energies, per magnetic atom, are from rougher runs with fewer k-points, on the structure relaxed from parallel spins. With the full k-points, and relaxed only where that promised a gain, this state lies 1.4 meV per magnetic atom below parallel spins. Relaxing this order promised next to no gain, so its structure is the one to which the parallel start relaxed. In the rougher runs, an opposed order at +0.3 meV per magnetic atom has a gap in r²SCAN+U that is 0.23 eV wider than parallel spins'. The list leaves out further states, from −1.2 up. The atoms that count as magnetic here are half of the Ti.", "The electrons with a U may settle in several states, and this is the lowest that a search found in this cell."]}}